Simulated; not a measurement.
{"formula": "NaPaOS2", "space_group": "Cmcm", "property": "orbital make-up of the electronic states", "method": {"name": "r²SCAN, with Löwdin's projections of the states", "program": "our DFT code", "known_error": "In our tests on 61 crystals, our DFT code and VASP agreed within 0.05 eV on a centre and 1 point on a share nine times in ten, but another choice of orbitals often changes a share by 10 to 60% of itself, and typically moves a centre by 0.1 eV, or by 0.3 for an early metal's d and 0.7 for a metal's p."}, "notes": ["Our DFT code projects the states on free atoms' orbitals, made orthogonal by Löwdin's method, and our own script averages over energy, so counts and shares are approximate.", "A shell's centre is the mean energy of the middle 80% of its filled states, over all its element's atoms, and its marks are the means around their 10% and 90% points. Its count includes its share of the bonds, so a formally empty shell has one too.", "What a shell has below the lowest energy that is counted, as in the 2s bands of N, O and F, is left out, so its count can be short.", "Energies are from the valence-band top, and states are counted down to −12 eV. A shell may have gaps between its marks, so its centre is a mean and needn't be a level. Weight in a distant band can pull a mark far out, and the centre too.", "In reality the 5f states of Pa are much changed by spin–orbit coupling and by correlation, which are left out, so their figures are only a rough guide.", "The shares of the highest filled and the lowest empty state are means over any states that are degenerate with them. Those within 0.3 eV can differ, since a flatter band nearby can outweigh that state.", "The rest of the states lies in shells that aren't named, such as most elements' outer s, or in no orbital, as between the atoms. Most metals' empty p shells aren't projected on, so their neighbours' counts and shares take in part of that weight.", "The d shell of Pa is wide enough to take in part of the neighbours' states, so its weight in the filled states can be too high.", "The remaining notes are on the crystal's structure and ground state.", "Few compounds of Pa have been made, so a missing competing phase is likelier than usual.", "The gap in r²SCAN is typically 20 to 30% too narrow, by our tests."], "structure": {"cell": {"a": 3.663, "b": 13.19, "c": 8.266}, "sites": [["Na", "4a", 0, 0, 0], ["Pa", "4c", 0, 0.2692, 0.25], ["O", "4c", 0, 0.8535, 0.25], ["S", "8f", 0, 0.3498, 0.5636]], "relaxed_in": "r²SCAN", "starting_structure": "a calculated one from the Alexandria database"}, "values": {"filled_shells": {"Pa 6d": {"electrons_per_atom": 2.1, "centre_eV": -4.33, "lower_mark_eV": -10.5, "upper_mark_eV": -1.8}, "Pa 5f": {"electrons_per_atom": 1.6, "centre_eV": -2.43, "lower_mark_eV": -4.6, "upper_mark_eV": -0.9}, "O 2p": {"electrons_per_atom": 4.6, "centre_eV": -4.05, "lower_mark_eV": -5.1, "upper_mark_eV": -2.3}, "S 3p": {"electrons_per_atom": 4.6, "centre_eV": -2.23, "lower_mark_eV": -4.1, "upper_mark_eV": -0.9}}, "shares_within_0.3_eV_of_the_valence_band_top_percent": {"S 3p": 77, "Pa 5f": 14, "O 2p": 3, "Pa 6d": 1, "the rest": 4}, "shares_within_0.3_eV_of_the_conduction_band_bottom_percent": {"Pa 5f": 91, "Pa 6d": 3, "S 3p": 3, "O 2p": 1, "the rest": 3}, "shares_of_the_highest_filled_state_percent": {"S 3p": 79, "Pa 5f": 14, "O 2p": 3, "Pa 6d": 1, "the rest": 4}, "shares_of_the_lowest_empty_state_percent": {"Pa 5f": 87, "Pa 6d": 6, "S 3p": 3, "the rest": 3}}, "ground_state": {"method": "r²SCAN", "program": "our DFT code", "energy_above_hull_meV_per_atom": 28, "magnetic_order": "none"}, "run_times": {"this_property": ["Our DFT code, r²SCAN single point with density of states (10 atoms, 147 k-points, 1,792-point k-mesh for the density of states): 28 s on 16 vCPUs (Intel Xeon)."]}}